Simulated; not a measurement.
{"film": "amorphous In–Ga–Zn oxide (In:Ga:Zn = 2:1:3)", "defect": "an oxygen vacancy", "method": "Plane-wave PAW DFT in VASP 6.6.1, with the potentials In_d, Ga_d_GW, Zn, O and H, at 450 eV, in a periodic amorphous cell of about 72 metal atoms, made self-consistent at the one k-point (¼, ¼, ¼). Each run begins with a rough one in PBEsol, which in a charged cell gives a BRMIX warning, as it starts from neutral atoms. Every run is a single point at a structure that r²SCAN relaxed in our DFT code, in a cell that a learned potential had quenched. A defect's structure is a minimum from a search about one site. It needn't be the lowest there, nor its charge the stable one. The cell has one defect for about 100 O, and a uniform background cancels any charge. Its O are matched to the perfect film's by the least movement, which also names any vacant site, and a distance from the defect is from the nearest of that site and its H. r²SCAN and LAK are meta-GGAs, and HSE06 is a screened hybrid. A quadrupole coupling, as NMR sees it, is C_Q = eQV_zz/h, where V_zz is the largest principal value in size of the electric field gradient at the nucleus, with the atoms at rest and no spin. η is that tensor's asymmetry, from 0 to 1, and near 1 the sign of C_Q means little. Q is 2.85783 for ²H, −25.58 for ¹⁷O, 772 for ¹¹⁵In, 107 for ⁷¹Ga and 122 for ⁶⁷Zn, in mb (Pyykkö, Mol. Phys. 116, 1328, 2018), the last good to 8%. The cores are frozen, so their polarisation is left out. The atoms described are any H, any hydroxyl's O, the nearest metal to any H on metal and, where electrons are trapped, the nearby metal or pair of metals whose spheres gain most s electrons in r²SCAN. Beside an H, those must also match the metals that hold the electrons in our DFT code. If that leaves no O or no metal, the most changed one is added, which is that within 4 Å whose 1s level the defect moves most, up or down. In, Ga and Zn count as bonded to O within 2.65, 2.35 and 2.5 Å, and to H within 2.45, 2.2 and 2.25, and H to O within 1.3.", "film's_making": "The film is modelled by 7 cubic, periodic and stoichiometric cells of 162 atoms, with no surface and no hydrogen of their own. A learned potential cooled each from a melt, at 10 K/ps from 1,900 to 700 K, at no pressure. 3 more of this film's cells were dropped for beginning to crystallise. r²SCAN relaxed the cells to zero pressure, though a cube keeps a shear stress of about 1 GPa, and aged them: it put a vacancy (neutral, and +2) or a proton at each O, or a hydride beside each metal atom, relaxed, undid that and relaxed again, and kept any form that was over 0.04 eV lower with no O–O or metal–metal bond. A wider search can still find lower ones. A sputtered or ALD film isn't made so, and its structure may differ.", "known_errors": "Against PySCF's r²SCAN with all electrons in 11 small molecules, the gradients at In, Ga and Zn were on average 10 to 12% too small with the usual potentials, and 2 to 4% with semicore ones, which free the next s and p shells. With either they were about 4% too small at O, and 3% too large at H. In four cells of amorphous InGaZnO₄, semicore potentials raised In's by 10%, Ga's by 9% and Zn's by 4%. No value here is corrected for that. In five defects' cells with the usual potentials, a cutoff of 600 eV or four k-points moved an element's in r²SCAN by under 1% on average. No larger cell was tried, and no second code has repeated a film.", "lab_check": "Against seven measured couplings of Zn, Ga and O in crystalline oxides and hydroxides, r²SCAN's median miss was 20%, which misses our bar of 15%, LAK's 20% and HSE06's 18%. r²SCAN's were 20 to 26% too small at three Ga, 43% at the one Zn, and up to 17% too large at three O. With semicore potentials, which we tried afterwards, its median miss was 18%. We found none at In or H, or in a film.", "series": "Quadrupole couplings: oxygen vacancies in amorphous In–Ga–Zn oxide (In:Ga:Zn = 2:1:3)", "cell": {"name": "cell 7, site 80", "atoms_with_no_defect": "In24 Ga12 Zn36 O90", "side_Å": 12.76, "film's_density_g/cm³": 6.06}, "charge": "0", "metals_about_the_vacant_site_in_the_perfect_film": "GaZn2", "atoms_within_4_Å_of_the_defect_or_described_below,_by_their_numbers_in_this_cell,_xyz_in_Å": "the vacant site: 0.00 0.00 0.00; Ga 33: -0.61 -1.07 -0.65; Zn 50: -0.58 0.95 0.98; Zn 65: 1.66 1.02 -0.74; O 133: 0.13 2.46 -0.24; O 151: 2.42 -0.65 0.18; O 146: 0.71 -1.76 -1.97; O 156: -0.47 -2.81 0.10; O 121: 0.97 1.70 2.23; Zn 64: 1.91 -1.54 1.84; O 123: -2.25 -1.37 -1.61; O 74: -1.44 1.61 -2.51; O 73: -2.06 1.90 1.77; O 78: 1.70 0.95 -2.75; O 142: 0.38 -1.69 3.01; In 16: 2.14 -2.68 -0.85; Ga 34: -1.20 3.03 -1.39; O 83: 2.94 2.26 0.10; Zn 69: -3.61 -0.13 -1.12; Zn 46: -0.44 -3.30 2.00", "nuclei": [{"nucleus": "¹⁷O of atom 133", "is": "the most changed O within 4 Å", "neighbours_(and_how_many_O_each_metal_has)": "Ga at 1.85 Å (4 O), Zn at 2.06 Å (3 O), In at 2.12 Å (5 O), Zn at 2.16 Å (4 O)", "from_the_defect_Å": 2.47, "in_the_perfect_film": "Ga at 1.81 Å (4 O), Zn at 2.03 Å (4 O), In at 2.07 Å (5 O)", "moved_from_there_Å": 0.31, "in_the_perfect_film_in_r²SCAN": {"C_Q_MHz": -3.93, "η": 0.41}, "C_Q_MHz": {"r²SCAN": 3.63, "LAK": 3.45, "HSE06": 3.78}, "η": {"r²SCAN": 0.46, "LAK": 0.49, "HSE06": 0.45}}, {"nucleus": "⁷¹Ga of atom 33", "is": "a metal with a share of the trapped electrons", "neighbours": "O at 1.91, 1.92 and 1.99 Å; nearest metal Zn at 2.59 Å", "from_the_defect_Å": 1.39, "in_the_perfect_film": "O at 1.78, 1.84, 1.85 and 1.92 Å; nearest metal Zn at 3.04 Å", "moved_from_there_Å": 0.44, "s_electrons_gained_in_r²SCAN": 0.1, "in_the_perfect_film_in_r²SCAN": {"C_Q_MHz": 18.6, "η": 0.79}, "C_Q_MHz": {"r²SCAN": -22.8, "LAK": -24.2, "HSE06": -24.2}, "η": {"r²SCAN": 0.7, "LAK": 0.66, "HSE06": 0.69}}], "other_atoms_within_4_Å": {"columns": "the atom (and its neighbours), its distance from the defect in Å, C_Q in MHz in the perfect film in r²SCAN, the same here in r²SCAN, LAK and HSE06, and η here in r²SCAN", "rows": ["Zn 50 (3 O, was 4 O) 1.48 -26.9 -17.6 -18.6 -19.2 0.94", "Zn 65 (4 O) 2.08 -17.2 14.9 15.1 14.9 0.45", "O 151 (InZn3) 2.51 -2.07 -2.30 -2.26 -2.29 0.85", "O 146 (In2Ga, was In2GaZn) 2.74 3.17 4.38 4.12 4.62 0.70", "O 156 (InGaZn) 2.86 4.12 3.21 3.01 3.38 0.52", "O 121 (In3Zn) 2.96 3.50 3.14 2.87 3.37 0.92", "Zn 64 (4 O) 3.07 30.5 30.6 31.3 31.4 0.62", "O 123 (InGaZn2, was GaZn2) 3.08 4.47 3.52 3.31 3.63 0.37", "O 74 (InGaZn) 3.31 3.34 3.19 2.97 3.32 0.44", "O 73 (InZn2) 3.32 5.56 6.09 5.69 6.30 0.43", "O 78 (In2Zn2) 3.37 1.46 2.03 1.97 2.00 0.43", "O 142 (Zn4) 3.47 3.46 3.25 3.10 3.36 0.43", "In 16 (5 O) 3.53 -201 -291 -291 -306 0.62", "Ga 34 (4 O) 3.54 9.6 7.0 7.2 7.4 0.58", "O 83 (InGaZn) 3.71 4.24 3.64 3.37 3.82 0.32", "Zn 69 (3 O) 3.78 51.9 51.6 52.7 52.2 0.06", "Zn 46 (4 O) 3.88 -12.5 13.7 14.0 13.9 0.77"]}, "run_times": ["r²SCAN ground state, with core levels and field gradients, in VASP, 2 runs (161 to 162 atoms): 465 to 669 s each on 16 vCPUs (AMD EPYC, Intel Xeon).", "LAK ground state, with core levels and field gradients, in VASP (161 atoms): 603 s on 16 vCPUs (Intel Xeon).", "HSE06 ground state, with core levels and field gradients, in VASP (161 atoms): 3,115 s on 16 vCPUs (AMD EPYC)."]}